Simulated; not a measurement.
{"formula": "MgTiO3", "space_group": "R-3", "property": "the elastic constants, and the bulk, shear and Young's moduli", "method": {"name": "small strains, starting from the crystal as relaxed in optB88-vdW", "program": "VASP 6.6.1", "run_in": "optB88-vdW", "as_run": ["VASP strained the relaxed crystal, in optB88-vdW."], "in_general": "The cell is strained slightly along each independent direction, its atoms are relaxed, and the elastic constants are read from the stresses, in the ground state's own method and magnetic order. The moduli are Hill's means for a dense polycrystal at 0 K. They say how a perfect crystal gives at first, and nothing of when it yields or breaks. Our DFT code, VASP or ABINIT gives the forces and stresses, and our own scripts fit the constants to them. Outside our DFT code they also relax the atoms, and they correct VASP's stress for its cutoff."}, "notes": ["VASP strained the relaxed crystal, in optB88-vdW."], "structure": {"cell": {"a": 5.077, "c": 13.947}, "sites": [["Mg", "6c", 0, 0, 0.1452], ["Ti", "6c", 0, 0, 0.3563], ["O", "18f", 0.0173, 0.371, 0.9199]], "relaxed_in": "optB88-vdW", "starting_structure": "a measured one from the Crystallography Open Database"}, "values": {"bulk_modulus_in_GPa": 169, "shear_modulus_in_GPa": 89, "Young's_modulus_in_GPa": 227}, "notes_on_the_results": {"notes": ["Elastic constants in GPa (atoms relaxed under strains of about 1%, x along a and y in the plane of a and b): C₁₁ = 324, C₁₂ = 136, C₁₃ = 87.7, C₃₃ = 265, C₄₄ = 79.8, C₁₄ = 14.9, C₁₅ = 5.0.", "A polycrystal, by Hill's mean: bulk modulus 169 GPa, shear modulus 88.9 GPa, Young's modulus 227 GPa, Poisson's ratio 0.28."]}, "run_times": {"this_calculation": ["The learned potential PET-OMat, finite-difference Hessian to precondition DFT's relaxation, 4 runs (10 atoms): 10 to 11 s each on 4 vCPUs (Intel Xeon), summing to 41 s.", "VASP, optB88-vdW relaxation in a fixed cell for the elastic constants, 4 runs (10 atoms, 6×6×6 k-mesh): from 4.6 min to 6.3 min (both of those: 3 steps) on 16 vCPUs, summing to 21 min.", "Together these used 5.6 vCPU-hours."]}}